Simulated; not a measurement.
{"formula": "NaBaPdH3", "space_group": "P6_3/mmc", "property": "surface energy and band edges", "of": {"face": "(0 0 0 1)", "termination": "half a plane of Na, with BaPdH3 at 1.51 Å beneath it as cut"}, "method": {"name": "r²SCAN on a slab, with HSE06 for the band edges that are marked so", "program": "dft", "known_error": "In our tests on ten faces, ionisation energies were on average 0.4 eV off in HSE06 and 0.8 in r²SCAN, and up to 1.1 and 1.7 too low (MgO), and seven faces' affinities 0.3 and 0.4 eV off on average, and up to 0.9 and 1.2; the surface energy is untested."}, "notes": ["The band edges are the crystal's own, and leave out the face's states in the gap.", "The cut leaves half of one plane on each side, and a face that ends in a whole plane can have very different values.", "The cut breaks 9.4 Na–H (2.33 Å) bonds per nm², besides 6.3 Ba–Pd (3.03 Å) contacts, for the two new faces together.", "The slab is bare and stoichiometric. A learned potential (PET-OMat) chose its cut and starting positions, from which r²SCAN relaxed it, with its middle held. A reconstruction may have been missed.", "The remaining notes are on the crystal's structure and ground state.", "The gap in r²SCAN is typically 20 to 30% too narrow, by our tests."], "caution": "Some of these results are doubtful; see the notes after them.", "values": {"surface_energy_J_per_m2": 0.51, "ionisation_energy_eV": 2.65, "electron_affinity_eV": 0.81, "ionisation_energy_hse06_eV": 2.97, "electron_affinity_hse06_eV": 0.63, "gap_at_face_eV": 0.9, "filled_surface_states_above_valence_top_eV": 0.33, "empty_surface_states_below_conduction_bottom_eV": 0.61, "tensile_surface_stress_averaged_over_directions_N_per_m": 0.4, "outer_atoms_move_out_from_slab_middle_A": {"Na": 0.1}}, "structure": {"cell": {"a": 6.066, "c": 6.055}, "sites": [["Na", "2a", 0, 0, 0], ["Ba", "2c", "1/3", "2/3", 0.25], ["Pd", "2d", "1/3", "2/3", 0.75], ["H", "6h", 0.8312, 0.6624, 0.25]], "relaxed_in": "r²SCAN", "starting_structure": "a calculated one from the Materials Project", "slab": {"atoms": 72, "thickness_A": 18.2, "surface_cell": {"a": 6.07, "b": 10.51, "gamma": 90.0}}}, "ground_state": {"method": "r²SCAN", "program": "dft", "energy_above_hull_meV_per_atom": 0, "magnetic_order": "none"}, "notes_on_the_results": {"notes": ["The lowest of the face's empty states lies only 1.42 eV under the vacuum level, and so may reach well outside the face."]}, "run_times": {"this_property": ["The learned potential PET-OMat, first guess at the structure, which DFT may not use (12 atoms): 11 s on 4 vCPUs (AMD EPYC).", "The learned potential PET-OMat, screening and relaxations of candidate slabs, 3 runs (at most 128 atoms): from 1.8 min (1 face) to 19 min (12 faces) on 16 vCPUs (AMD EPYC), summing to 25 min.", "r²SCAN relaxation in a fixed cell, 8 runs (cell with vacuum): from 10 s (24 atoms, 9 k-points, 5 steps) to 3.3 min (120 atoms, 4 k-points, 10 steps) on 16 vCPUs, summing to 7.5 min.", "r²SCAN single point, 10 runs: from 22 s (72 atoms, 2 k-points, cell with vacuum) to 5.2 min (60 atoms, 81 k-points, cell with vacuum) on 16 vCPUs (Intel Xeon), summing to 12 min.", "r²SCAN single point, 10 runs: from 8 s (12 atoms, 80 k-points) to 31 s (36 atoms, 16 k-points, cell with vacuum) on 4 vCPUs (Intel Xeon), summing to 2.6 min.", "r²SCAN single point with band energies, 4 runs (cell with vacuum): from 32 s (72 atoms, 8 k-points, bands at 14 k-points) to 3.8 min (120 atoms, 6 k-points, bands at 17 k-points) on 16 vCPUs, summing to 5.9 min.", "r²SCAN single point with band energies (12 atoms, 4×4×4 k-mesh, bands at 1 k-point): 4 s on 4 vCPUs (Intel Xeon).", "HSE06 single point with band energies (12 atoms, 4×4×4 k-mesh, bands at 4 k-points): 17 s on 16 vCPUs (Intel Xeon).", "HSE06 single point, 4 runs (cell with vacuum): from 10 s (24 atoms, 4 k-points) to 76 s (72 atoms, 2 k-points) on 16 vCPUs, summing to 3.1 min.", "Together these used 15 vCPU-hours.", "These runs were for 5 cuts of its faces together."]}}